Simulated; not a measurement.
{"material": "amorphous CaSiO₃ on 4H-SiC", "family": "amorphous insulators on GaN and silicon carbide", "design": {"channel": "4H-SiC", "host": "Si", "guest": "Ca", "share": 0.5, "nitrogen": 0}, "what": "one periodic stack of amorphous CaSiO₃ and 4H-SiC(0001), with two interfaces", "formula": "Ca21C120H24O75Si141", "method": "Quenched from the melt with the learned potential PET-MAD, and partly relaxed in r²SCAN with the channel's inner planes held. The barriers use this stack's line-up, HSE06 edges for the channel, and dielectric-dependent PBE0 edges for the vibrating glass. The channel is two mirrored halves, whose backs are capped with hydrogen and face each other across a gap.", "check_against_measurements": {"summary": "Barriers for holes were compared with 18 photoemission values from three groups, mostly of simple oxides on GaN. A change of insulator within one group's values was 0.63 eV off, against 1.03 eV for predicting no change, but among the metal oxides alone it was hardly better than predicting no change. Barriers for electrons failed the same check (1.6 eV off, no better than no change), and oxynitrides, the interface's own dipole and the other properties are unchecked.", "properties": {"barrier for holes": {"bar": "missed, with an error in a change of 0.63 eV, where 0.5 was allowed and predicting no change gives 1.03", "least_change_taken_as_resolved": "0.65 eV"}}, "failed": {"barrier for electrons": "an error in a change of 1.63 eV, against a bar of 0.50 and 1.60 for predicting no change"}}, "known_limit": "Against 12 measured cases on GaN and SiC, ten of this method's conduction edges were within about 0.8 eV, as often high as low. MgO's was about 3 eV too low, and that of an oxide of Al and Ti 1.5 eV too high. So a change in the barrier for electrons between insulators was no better than predicting none.", "caveats": ["By our own rule, a cell is partly crystallised if its cations' strongest Bragg peak is over half a perfect crystal's. Glassy ones have 0.15 to 0.4 of it, and some lie between.", "The hybrid's gaps of these glasses can miss those of real films by about 2 eV either way. Silica's is 9.9 eV against a measured 8.9 (Afanas'ev and Stesmans, 2000), and MgO's barriers on GaN are 2.3 eV for holes and 0.1 for electrons, against a measured 1.2 and 2.8 (Supardan and colleagues, 2019)."], "against_photoemission": "This very pair wasn't compared. In the check's SiO₂ on 4H-SiC, the insulator's conduction edge over the channel's valence edge is 0.13 eV above one group's measured value, and the barrier for holes is 0.88 eV above one group's measured value. This design may miss by another amount.", "quench_ps": 13.8, "partly_crystallised": false, "strongest_bragg_peak_of_the_cations": 0.241, "barriers_ev": {"electrons": 0.833, "holes": 3.378}, "r2scan_gap_at_one_k_point_ev": 2.951, "largest_force_left_ev_angstrom": 0.059, "structure_from_learned_potential": {"lattice_angstrom": [[9.228, 5.328, 0.0], [-9.228, 5.328, 0.0], [0.0, 0.0, 48.919]], "sites_fractional": [["Si", 0.0032, 0.5014, 0.5594], ["Si", 0.165, 0.8294, 0.5611], ["Si", 0.0004, 0.9987, 0.5619], ["Si", 0.1682, 0.3354, 0.559], ["Si", 0.3356, 0.6692, 0.5582], ["Si", 0.3341, 0.1629, 0.5613], ["Si", 0.4999, 0.4977, 0.5582], ["Si", 0.6658, 0.8294, 0.5584], ["Si", 0.4994, 0.0007, 0.5618], ["Si", 0.6711, 0.3379, 0.5645], ["Si", 0.834, 0.6686, 0.5583], ["Si", 0.835, 0.169, 0.5627], ["C", 0.1678, 0.6658, 0.5463], ["C", 0.3326, 0.9972, 0.5475], ["C", 0.1667, 0.1666, 0.5485], ["C", 0.3351, 0.5008, 0.5463], ["C", 0.502, 0.8349, 0.5473], ["C", 0.5018, 0.3316, 0.5482], ["C", 0.6661, 0.6648, 0.5456], ["C", 0.8335, 0.9998, 0.5485], ["C", 0.668, 0.1692, 0.5493], ["C", 0.8362, 0.5016, 0.5481], ["C", 0.0005, 0.8346, 0.5473], ["C", 0.9999, 0.3329, 0.5473], ["Si", 0.1666, 0.6667, 0.5084], ["Si", 0.3334, 0.9997, 0.5093], ["Si", 0.1664, 0.1662, 0.5093], ["Si", 0.3334, 0.4999, 0.5081], ["Si", 0.5003, 0.8342, 0.5086], ["Si", 0.5007, 0.3323, 0.5094], ["Si", 0.6666, 0.6663, 0.5078], ["Si", 0.8335, 0.0004, 0.5093], ["Si", 0.6667, 0.1676, 0.5101], ["Si", 0.8336, 0.4996, 0.5091], ["Si", 0.0005, 0.8341, 0.5089], ["Si", 0.9993, 0.3329, 0.5088], ["C", 0.1667, 0.5, 0.496], ["C", 0.3333, 0.8333, 0.496], ["C", 0.1667, 1.0, 0.496], ["C", 0.3333, 0.3333, 0.496], ["C", 0.5, 0.6667, 0.496], ["C", 0.5, 0.1667, 0.496], ["C", 0.6667, 0.5, 0.496], ["C", 0.8333, 0.8333, 0.496], ["C", 0.6667, 1.0, 0.496], ["C", 0.8333, 0.3333, 0.496], ["C", 0.0, 0.6667, 0.496], ["C", 0.0, 0.1667, 0.496], ["Si", 0.1667, 0.5, 0.4573], ["Si", 0.3333, 0.8333, 0.4573], ["Si", 0.1667, 1.0, 0.4573], ["Si", 0.3333, 0.3333, 0.4573], ["Si", 0.5, 0.6667, 0.4573], ["Si", 0.5, 0.1667, 0.4573], ["Si", 0.6667, 0.5, 0.4573], ["Si", 0.8333, 0.8333, 0.4573], ["Si", 0.6667, 1.0, 0.4573], ["Si", 0.8333, 0.3333, 0.4573], ["Si", 0.0, 0.6667, 0.4573], ["Si", 0.0, 0.1667, 0.4573], ["C", 0.1667, 0.6667, 0.4444], ["C", 0.3333, 0.0, 0.4444], ["C", 0.1667, 0.1667, 0.4444], ["C", 0.3333, 0.5, 0.4444], ["C", 0.5, 0.8333, 0.4444], ["C", 0.5, 0.3333, 0.4444], ["C", 0.6667, 0.6667, 0.4444], ["C", 0.8333, 0.0, 0.4444], ["C", 0.6667, 0.1667, 0.4444], ["C", 0.8333, 0.5, 0.4444], ["C", 0.0, 0.8333, 0.4444], ["C", 0.0, 0.3333, 0.4444], ["Si", 0.1667, 0.6667, 0.4058], ["Si", 0.3333, 0.0, 0.4058], ["Si", 0.1667, 0.1667, 0.4058], ["Si", 0.3333, 0.5, 0.4058], ["Si", 0.5, 0.8333, 0.4058], ["Si", 0.5, 0.3333, 0.4058], ["Si", 0.6667, 0.6667, 0.4058], ["Si", 0.8333, 0.0, 0.4058], ["Si", 0.6667, 0.1667, 0.4058], ["Si", 0.8333, 0.5, 0.4058], ["Si", 0.0, 0.8333, 0.4058], ["Si", 0.0, 0.3333, 0.4058], ["C", 1.0, 0.5, 0.393], ["C", 0.1667, 0.8333, 0.393], ["C", 0.0, 0.0, 0.393], ["C", 0.1667, 0.3333, 0.393], ["C", 0.3333, 0.6667, 0.393], ["C", 0.3333, 0.1667, 0.393], ["C", 0.5, 0.5, 0.393], ["C", 0.6667, 0.8333, 0.393], ["C", 0.5, 1.0, 0.393], ["C", 0.6667, 0.3333, 0.393], ["C", 0.8333, 0.6667, 0.393], ["C", 0.8333, 0.1667, 0.393], ["Si", 1.0, 0.5, 0.3543], ["Si", 0.1667, 0.8333, 0.3543], ["Si", 0.0, 0.0, 0.3543], ["Si", 0.1667, 0.3333, 0.3543], ["Si", 0.3333, 0.6667, 0.3543], ["Si", 0.3333, 0.1667, 0.3543], ["Si", 0.5, 0.5, 0.3543], ["Si", 0.6667, 0.8333, 0.3543], ["Si", 0.5, 1.0, 0.3543], ["Si", 0.6667, 0.3333, 0.3543], ["Si", 0.8333, 0.6667, 0.3543], ["Si", 0.8333, 0.1667, 0.3543], ["C", 0.1667, 0.6667, 0.3414], ["C", 0.3333, 0.0, 0.3414], ["C", 0.1667, 0.1667, 0.3414], ["C", 0.3333, 0.5, 0.3414], ["C", 0.5, 0.8333, 0.3414], ["C", 0.5, 0.3333, 0.3414], ["C", 0.6667, 0.6667, 0.3414], ["C", 0.8333, 0.0, 0.3414], ["C", 0.6667, 0.1667, 0.3414], ["C", 0.8333, 0.5, 0.3414], ["C", 0.0, 0.8333, 0.3414], ["C", 0.0, 0.3333, 0.3414], ["H", 0.1667, 0.6667, 0.3196], ["H", 0.3333, 0.0, 0.3196], ["H", 0.1667, 0.1667, 0.3196], ["H", 0.3333, 0.5, 0.3196], ["H", 0.5, 0.8333, 0.3196], ["H", 0.5, 0.3333, 0.3196], ["H", 0.6667, 0.6667, 0.3196], ["H", 0.8333, 0.0, 0.3196], ["H", 0.6667, 0.1667, 0.3196], ["H", 0.8333, 0.5, 0.3196], ["H", 0.0, 0.8333, 0.3196], ["H", 0.0, 0.3333, 0.3196], ["Si", 0.9992, 0.4998, 0.9993], ["Si", 0.1668, 0.8327, 0.0013], ["Si", 0.0002, 0.9984, 0.9987], ["Si", 0.1698, 0.3337, 0.9979], ["Si", 0.3355, 0.6708, 0.9984], ["Si", 0.3315, 0.1639, 0.001], ["Si", 0.5027, 0.5057, 0.0015], ["Si", 0.6698, 0.8376, 0.0016], ["Si", 0.5, 0.003, 0.0013], ["Si", 0.6647, 0.3362, 0.997], ["Si", 0.8346, 0.6674, 0.0023], ["Si", 0.8314, 0.1666, 0.9979], ["C", 0.1677, 0.6666, 0.0126], ["C", 0.3331, 0.0003, 0.0142], ["C", 0.1669, 0.1671, 0.0122], ["C", 0.3339, 0.5023, 0.0119], ["C", 0.5016, 0.8361, 0.0126], ["C", 0.4982, 0.3346, 0.0119], ["C", 0.6681, 0.6696, 0.0143], ["C", 0.8352, 0.0022, 0.0127], ["C", 0.6666, 0.1705, 0.0118], ["C", 0.8318, 0.4988, 0.0127], ["C", 0.001, 0.8335, 0.0132], ["C", 0.0018, 0.3329, 0.0114], ["Si", 0.1668, 0.6663, 0.0512], ["Si", 0.3333, 0.0002, 0.0522], ["Si", 0.1664, 0.167, 0.0511], ["Si", 0.3326, 0.5001, 0.051], ["Si", 0.5002, 0.8338, 0.0515], ["Si", 0.4998, 0.3334, 0.0512], ["Si", 0.6668, 0.6672, 0.0523], ["Si", 0.8339, 0.0009, 0.0512], ["Si", 0.6672, 0.168, 0.0508], ["Si", 0.8329, 0.4991, 0.0512], ["Si", 0.0003, 0.8335, 0.0517], ["Si", 0.0004, 0.3329, 0.0505], ["C", 0.1667, 0.5, 0.0642], ["C", 0.3333, 0.8333, 0.0642], ["C", 0.1667, 1.0, 0.0642], ["C", 0.3333, 0.3333, 0.0642], ["C", 0.5, 0.6667, 0.0642], ["C", 0.5, 0.1667, 0.0642], ["C", 0.6667, 0.5, 0.0642], ["C", 0.8333, 0.8333, 0.0642], ["C", 0.6667, 1.0, 0.0642], ["C", 0.8333, 0.3333, 0.0642], ["C", 0.0, 0.6667, 0.0642], ["C", 0.0, 0.1667, 0.0642], ["Si", 0.1667, 0.5, 0.1029], ["Si", 0.3333, 0.8333, 0.1029], ["Si", 0.1667, 1.0, 0.1029], ["Si", 0.3333, 0.3333, 0.1029], ["Si", 0.5, 0.6667, 0.1029], ["Si", 0.5, 0.1667, 0.1029], ["Si", 0.6667, 0.5, 0.1029], ["Si", 0.8333, 0.8333, 0.1029], ["Si", 0.6667, 1.0, 0.1029], ["Si", 0.8333, 0.3333, 0.1029], ["Si", 0.0, 0.6667, 0.1029], ["Si", 0.0, 0.1667, 0.1029], ["C", 0.1667, 0.6667, 0.1158], ["C", 0.3333, 0.0, 0.1158], ["C", 0.1667, 0.1667, 0.1158], ["C", 0.3333, 0.5, 0.1158], ["C", 0.5, 0.8333, 0.1158], ["C", 0.5, 0.3333, 0.1158], ["C", 0.6667, 0.6667, 0.1158], ["C", 0.8333, 0.0, 0.1158], ["C", 0.6667, 0.1667, 0.1158], ["C", 0.8333, 0.5, 0.1158], ["C", 0.0, 0.8333, 0.1158], ["C", 0.0, 0.3333, 0.1158], ["Si", 0.1667, 0.6667, 0.1544], ["Si", 0.3333, 0.0, 0.1544], ["Si", 0.1667, 0.1667, 0.1544], ["Si", 0.3333, 0.5, 0.1544], ["Si", 0.5, 0.8333, 0.1544], ["Si", 0.5, 0.3333, 0.1544], ["Si", 0.6667, 0.6667, 0.1544], ["Si", 0.8333, 0.0, 0.1544], ["Si", 0.6667, 0.1667, 0.1544], ["Si", 0.8333, 0.5, 0.1544], ["Si", 0.0, 0.8333, 0.1544], ["Si", 0.0, 0.3333, 0.1544], ["C", 1.0, 0.5, 0.1672], ["C", 0.1667, 0.8333, 0.1672], ["C", 0.0, 0.0, 0.1672], ["C", 0.1667, 0.3333, 0.1672], ["C", 0.3333, 0.6667, 0.1672], ["C", 0.3333, 0.1667, 0.1672], ["C", 0.5, 0.5, 0.1672], ["C", 0.6667, 0.8333, 0.1672], ["C", 0.5, 1.0, 0.1672], ["C", 0.6667, 0.3333, 0.1672], ["C", 0.8333, 0.6667, 0.1672], ["C", 0.8333, 0.1667, 0.1672], ["Si", 1.0, 0.5, 0.2059], ["Si", 0.1667, 0.8333, 0.2059], ["Si", 0.0, 0.0, 0.2059], ["Si", 0.1667, 0.3333, 0.2059], ["Si", 0.3333, 0.6667, 0.2059], ["Si", 0.3333, 0.1667, 0.2059], ["Si", 0.5, 0.5, 0.2059], ["Si", 0.6667, 0.8333, 0.2059], ["Si", 0.5, 1.0, 0.2059], ["Si", 0.6667, 0.3333, 0.2059], ["Si", 0.8333, 0.6667, 0.2059], ["Si", 0.8333, 0.1667, 0.2059], ["C", 0.1667, 0.6667, 0.2188], ["C", 0.3333, 0.0, 0.2188], ["C", 0.1667, 0.1667, 0.2188], ["C", 0.3333, 0.5, 0.2188], ["C", 0.5, 0.8333, 0.2188], ["C", 0.5, 0.3333, 0.2188], ["C", 0.6667, 0.6667, 0.2188], ["C", 0.8333, 0.0, 0.2188], ["C", 0.6667, 0.1667, 0.2188], ["C", 0.8333, 0.5, 0.2188], ["C", 0.0, 0.8333, 0.2188], ["C", 0.0, 0.3333, 0.2188], ["H", 0.1667, 0.6667, 0.2406], ["H", 0.3333, 0.0, 0.2406], ["H", 0.1667, 0.1667, 0.2406], ["H", 0.3333, 0.5, 0.2406], ["H", 0.5, 0.8333, 0.2406], ["H", 0.5, 0.3333, 0.2406], ["H", 0.6667, 0.6667, 0.2406], ["H", 0.8333, 0.0, 0.2406], ["H", 0.6667, 0.1667, 0.2406], ["H", 0.8333, 0.5, 0.2406], ["H", 0.0, 0.8333, 0.2406], ["H", 0.0, 0.3333, 0.2406], ["Si", 0.2813, 0.7575, 0.6902], ["O", 0.4952, 0.9861, 0.5947], ["O", 0.0813, 0.3642, 0.8007], ["Ca", 0.3612, 0.8159, 0.7512], ["O", 0.5922, 0.9499, 0.8902], ["Si", 0.5238, 0.8516, 0.8626], ["O", 0.0704, 0.9108, 0.6405], ["O", 0.3638, 0.8224, 0.8549], ["Ca", 0.8357, 0.5072, 0.9379], ["O", 0.4153, 0.895, 0.7044], ["O", 0.0373, 0.5889, 0.9089], ["O", 0.0423, 0.6748, 0.8584], ["Ca", 0.5128, 0.8565, 0.9346], ["O", 0.8217, 0.1553, 0.9652], ["Ca", 0.6537, 0.0109, 0.697], ["O", 0.9959, 0.5048, 0.9664], ["Ca", 0.5975, 0.6165, 0.6808], ["O", 0.0637, 0.2831, 0.9027], ["Si", 0.7462, 0.9191, 0.7416], ["O", 0.2112, 0.8153, 0.667], ["Si", 0.2511, 0.4868, 0.6651], ["O", 0.2876, 0.98, 0.746], ["O", 0.2332, 0.4784, 0.8652], ["O", 0.3233, 0.6558, 0.5922], ["O", 0.1519, 0.81, 0.5933], ["O", 0.3443, 0.6797, 0.9654], ["O", 0.1148, 0.9602, 0.7884], ["Ca", 0.673, 0.9837, 0.6185], ["O", 0.2443, 0.6379, 0.7844], ["O", 0.5123, 0.5156, 0.5923], ["O", 0.3406, 0.6622, 0.9075], ["O", 0.5283, 0.5338, 0.967], ["O", 0.1799, 0.3686, 0.5926], ["Si", 0.6792, 0.6798, 0.9555], ["Ca", 0.8549, 0.5574, 0.6271], ["Ca", 0.658, 0.5983, 0.8828], ["O", 0.103, 0.1613, 0.7597], ["O", 0.4477, 0.1706, 0.6538], ["O", 0.6677, 0.8185, 0.967], ["Ca", 0.1636, 0.5168, 0.9385], ["O", 0.1704, 0.6598, 0.7147], ["Si", 0.181, 0.5148, 0.6036], ["O", 0.8964, 0.4254, 0.7096], ["O", 0.3047, 0.274, 0.7249], ["O", 0.9216, 0.6789, 0.6723], ["Ca", 0.3313, 0.0934, 0.7054], ["Si", 0.006, 0.018, 0.7784], ["O", 0.6171, 0.227, 0.6983], ["Ca", 0.6134, 0.0171, 0.799], ["Si", 0.0624, 0.8343, 0.6701], ["Si", 0.0153, 0.0204, 0.6282], ["O", 0.3672, 0.9637, 0.7954], ["O", 0.83, 0.0794, 0.7276], ["Ca", 0.0604, 0.2386, 0.7171], ["Ca", 0.3099, 0.971, 0.6207], ["O", 0.808, 0.6704, 0.5919], ["O", 0.3011, 0.4289, 0.768], ["Ca", 0.8901, 0.7433, 0.7222], ["Si", 0.3265, 0.9913, 0.9544], ["O", 0.5104, 0.6873, 0.8668], ["Ca", 0.9649, 0.249, 0.6393], ["Si", 0.2864, 0.0285, 0.7768], ["O", 0.1846, 0.8526, 0.9677], ["Si", 0.0745, 0.3439, 0.8726], ["Si", 0.0213, 0.5391, 0.7313], ["Ca", 0.2299, 0.799, 0.892], ["O", 0.8708, 0.8986, 0.7595], ["O", 0.0277, 0.5039, 0.5939], ["Si", 0.9607, 0.2206, 0.8163], ["O", 0.3383, 0.6565, 0.6765], ["O", 0.9507, 0.3932, 0.869], ["O", 0.0022, 0.9934, 0.9662], ["O", 0.8161, 0.6699, 0.9684], ["O", 0.8662, 0.9984, 0.6415], ["O", 0.6382, 0.9377, 0.8388], ["Ca", 0.2019, 0.7487, 0.821], ["O", 0.7401, 0.3876, 0.662], ["O", 0.0876, 0.9348, 0.6964], ["O", 0.1852, 0.3343, 0.9639], ["O", 0.0761, 0.4373, 0.7477], ["O", 0.6684, 0.6369, 0.6367], ["O", 0.694, 0.5125, 0.7074], ["O", 0.655, 0.7989, 0.5927], ["O", 0.1361, 0.1835, 0.6356], ["O", 0.6711, 0.1112, 0.6554], ["O", 0.3357, 0.978, 0.9225], ["O", 0.6113, 0.9038, 0.7598], ["Si", 0.9521, 0.5431, 0.8795], ["O", 0.8461, 0.1716, 0.5957], ["Ca", 0.3868, 0.3433, 0.9398], ["Si", 0.747, 0.4073, 0.6968], ["O", 0.6557, 0.3485, 0.9643], ["O", 0.3559, 0.2072, 0.7771], ["O", 0.4742, 0.9963, 0.9674], ["O", 0.3325, 0.1559, 0.594], ["O", 0.6908, 0.3654, 0.5969], ["Si", 0.3718, 0.5674, 0.8858], ["Ca", 0.9801, 0.1418, 0.9407], ["Ca", 0.7536, 0.1481, 0.8631], ["O", 0.7844, 0.4903, 0.8862], ["O", 0.6936, 0.6804, 0.9236], ["O", 0.9677, 0.6263, 0.7486], ["O", 0.9969, 0.991, 0.5951], ["O", 0.3325, 0.1417, 0.9663], ["O", 0.0139, 0.2187, 0.8484], ["Ca", 0.3767, 0.317, 0.6263], ["O", 0.9411, 0.0707, 0.8029], ["O", 0.4233, 0.4613, 0.8988], ["Si", 0.6069, 0.2145, 0.6631], ["O", 0.1735, 0.5019, 0.6362], ["Si", 0.1777, 0.4719, 0.776], ["Si", 0.283, 0.2759, 0.757], ["Si", 0.6582, 0.6563, 0.6051], ["O", 0.3815, 0.4565, 0.6614], ["O", 0.8066, 0.2112, 0.8178], ["O", 0.1073, 0.3704, 0.6804], ["O", 0.6944, 0.8047, 0.716]]}, "structure_after_r2scan": {"lattice_angstrom": [[9.228, 5.328, 0.0], [-9.228, 5.328, 0.0], [0.0, 0.0, 48.919]], "sites_fractional": [["Si", 0.0029, 0.5002, 0.5588], ["Si", 0.1639, 0.8287, 0.561], ["Si", 0.9993, 0.997, 0.5619], ["Si", 0.1675, 0.334, 0.5589], ["Si", 0.3344, 0.6676, 0.5584], ["Si", 0.3336, 0.1634, 0.5614], ["Si", 0.4994, 0.4971, 0.5582], ["Si", 0.6654, 0.8279, 0.5585], ["Si", 0.4978, 0.9995, 0.5618], ["Si", 0.6697, 0.3355, 0.5636], ["Si", 0.8338, 0.6678, 0.5576], ["Si", 0.8352, 0.1683, 0.5623], ["C", 0.1676, 0.6656, 0.5464], ["C", 0.3318, 0.9973, 0.5478], ["C", 0.1656, 0.1653, 0.5487], ["C", 0.3346, 0.4998, 0.5465], ["C", 0.5013, 0.8337, 0.5477], ["C", 0.5011, 0.3312, 0.5482], ["C", 0.6654, 0.6639, 0.5455], ["C", 0.8329, 0.9985, 0.5487], ["C", 0.6673, 0.1674, 0.5492], ["C", 0.8357, 0.5004, 0.5479], ["C", 0.0002, 0.8341, 0.5473], ["C", 0.9998, 0.3321, 0.5472], ["Si", 0.1667, 0.6667, 0.5083], ["Si", 0.3332, 0.9996, 0.5093], ["Si", 0.1662, 0.1659, 0.5093], ["Si", 0.3334, 0.4998, 0.5081], ["Si", 0.5001, 0.8338, 0.5087], ["Si", 0.5004, 0.3322, 0.5093], ["Si", 0.6663, 0.6662, 0.5077], ["Si", 0.8333, 1.0, 0.5093], ["Si", 0.6664, 0.1671, 0.5099], ["Si", 0.8337, 0.4994, 0.5089], ["Si", 0.0006, 0.8341, 0.5088], ["Si", 0.9993, 0.3326, 0.5087], ["C", 0.1667, 0.5, 0.496], ["C", 0.3333, 0.8333, 0.496], ["C", 0.1667, 1.0, 0.496], ["C", 0.3333, 0.3333, 0.496], ["C", 0.5, 0.6667, 0.496], ["C", 0.5, 0.1667, 0.496], ["C", 0.6667, 0.5, 0.496], ["C", 0.8333, 0.8333, 0.496], ["C", 0.6667, 1.0, 0.496], ["C", 0.8333, 0.3333, 0.496], ["C", 0.0, 0.6667, 0.496], ["C", 0.0, 0.1667, 0.496], ["Si", 0.1667, 0.5, 0.4573], ["Si", 0.3333, 0.8333, 0.4573], ["Si", 0.1667, 1.0, 0.4573], ["Si", 0.3333, 0.3333, 0.4573], ["Si", 0.5, 0.6667, 0.4573], ["Si", 0.5, 0.1667, 0.4573], ["Si", 0.6667, 0.5, 0.4573], ["Si", 0.8333, 0.8333, 0.4573], ["Si", 0.6667, 1.0, 0.4573], ["Si", 0.8333, 0.3333, 0.4573], ["Si", 0.0, 0.6667, 0.4573], ["Si", 0.0, 0.1667, 0.4573], ["C", 0.1667, 0.6667, 0.4444], ["C", 0.3333, 0.0, 0.4444], ["C", 0.1667, 0.1667, 0.4444], ["C", 0.3333, 0.5, 0.4444], ["C", 0.5, 0.8333, 0.4444], ["C", 0.5, 0.3333, 0.4444], ["C", 0.6667, 0.6667, 0.4444], ["C", 0.8333, 0.0, 0.4444], ["C", 0.6667, 0.1667, 0.4444], ["C", 0.8333, 0.5, 0.4444], ["C", 0.0, 0.8333, 0.4444], ["C", 0.0, 0.3333, 0.4444], ["Si", 0.1667, 0.6667, 0.4058], ["Si", 0.3333, 0.0, 0.4058], ["Si", 0.1667, 0.1667, 0.4058], ["Si", 0.3333, 0.5, 0.4058], ["Si", 0.5, 0.8333, 0.4058], ["Si", 0.5, 0.3333, 0.4058], ["Si", 0.6667, 0.6667, 0.4058], ["Si", 0.8333, 0.0, 0.4058], ["Si", 0.6667, 0.1667, 0.4058], ["Si", 0.8333, 0.5, 0.4058], ["Si", 0.0, 0.8333, 0.4058], ["Si", 0.0, 0.3333, 0.4058], ["C", 1.0, 0.5, 0.393], ["C", 0.1667, 0.8333, 0.393], ["C", 0.0, 0.0, 0.393], ["C", 0.1667, 0.3333, 0.393], ["C", 0.3333, 0.6667, 0.393], ["C", 0.3333, 0.1667, 0.393], ["C", 0.5, 0.5, 0.393], ["C", 0.6667, 0.8333, 0.393], ["C", 0.5, 1.0, 0.393], ["C", 0.6667, 0.3333, 0.393], ["C", 0.8333, 0.6667, 0.393], ["C", 0.8333, 0.1667, 0.393], ["Si", 1.0, 0.5, 0.3543], ["Si", 0.1667, 0.8333, 0.3543], ["Si", 0.0, 0.0, 0.3543], ["Si", 0.1667, 0.3333, 0.3543], ["Si", 0.3333, 0.6667, 0.3543], ["Si", 0.3333, 0.1667, 0.3543], ["Si", 0.5, 0.5, 0.3543], ["Si", 0.6667, 0.8333, 0.3543], ["Si", 0.5, 1.0, 0.3543], ["Si", 0.6667, 0.3333, 0.3543], ["Si", 0.8333, 0.6667, 0.3543], ["Si", 0.8333, 0.1667, 0.3543], ["C", 0.1667, 0.6667, 0.3414], ["C", 0.3333, 0.0, 0.3414], ["C", 0.1667, 0.1667, 0.3414], ["C", 0.3333, 0.5, 0.3414], ["C", 0.5, 0.8333, 0.3414], ["C", 0.5, 0.3333, 0.3414], ["C", 0.6667, 0.6667, 0.3414], ["C", 0.8333, 0.0, 0.3414], ["C", 0.6667, 0.1667, 0.3414], ["C", 0.8333, 0.5, 0.3414], ["C", 0.0, 0.8333, 0.3414], ["C", 0.0, 0.3333, 0.3414], ["H", 0.1667, 0.6667, 0.3196], ["H", 0.3333, 0.0, 0.3196], ["H", 0.1667, 0.1667, 0.3196], ["H", 0.3333, 0.5, 0.3196], ["H", 0.5, 0.8333, 0.3196], ["H", 0.5, 0.3333, 0.3196], ["H", 0.6667, 0.6667, 0.3196], ["H", 0.8333, 0.0, 0.3196], ["H", 0.6667, 0.1667, 0.3196], ["H", 0.8333, 0.5, 0.3196], ["H", 0.0, 0.8333, 0.3196], ["H", 0.0, 0.3333, 0.3196], ["Si", 0.9987, 0.4993, 0.9995], ["Si", 0.1661, 0.8319, 0.0012], ["Si", 0.9994, 0.9974, 0.9988], ["Si", 0.1688, 0.3325, 0.9983], ["Si", 0.3344, 0.6693, 0.9986], ["Si", 0.3308, 0.1627, 0.0011], ["Si", 0.5019, 0.5043, 0.0015], ["Si", 0.6689, 0.8361, 0.0016], ["Si", 0.4993, 0.0017, 0.0012], ["Si", 0.6638, 0.3343, 0.9974], ["Si", 0.8339, 0.6665, 0.0022], ["Si", 0.8307, 0.1658, 0.998], ["C", 0.1671, 0.6661, 0.0126], ["C", 0.3327, 0.9994, 0.0141], ["C", 0.1663, 0.1659, 0.0122], ["C", 0.3334, 0.5013, 0.012], ["C", 0.5011, 0.8352, 0.0125], ["C", 0.4975, 0.3335, 0.0119], ["C", 0.6676, 0.6686, 0.0142], ["C", 0.8343, 0.0011, 0.0126], ["C", 0.6658, 0.169, 0.0118], ["C", 0.8313, 0.4983, 0.0126], ["C", 0.0002, 0.8324, 0.0131], ["C", 0.0009, 0.3323, 0.0115], ["Si", 0.1667, 0.6662, 0.0512], ["Si", 0.3332, 1.0, 0.0521], ["Si", 0.1663, 0.1667, 0.0511], ["Si", 0.3326, 0.4999, 0.0511], ["Si", 0.5002, 0.8337, 0.0514], ["Si", 0.4994, 0.3331, 0.0512], ["Si", 0.6668, 0.6671, 0.0523], ["Si", 0.8337, 0.0006, 0.0511], ["Si", 0.667, 0.1676, 0.0508], ["Si", 0.8328, 0.499, 0.0512], ["Si", 0.0001, 0.8332, 0.0516], ["Si", 0.0003, 0.3328, 0.0506], ["C", 0.1667, 0.5, 0.0642], ["C", 0.3333, 0.8333, 0.0642], ["C", 0.1667, 1.0, 0.0642], ["C", 0.3333, 0.3333, 0.0642], ["C", 0.5, 0.6667, 0.0642], ["C", 0.5, 0.1667, 0.0642], ["C", 0.6667, 0.5, 0.0642], ["C", 0.8333, 0.8333, 0.0642], ["C", 0.6667, 1.0, 0.0642], ["C", 0.8333, 0.3333, 0.0642], ["C", 0.0, 0.6667, 0.0642], ["C", 0.0, 0.1667, 0.0642], ["Si", 0.1667, 0.5, 0.1029], ["Si", 0.3333, 0.8333, 0.1029], ["Si", 0.1667, 1.0, 0.1029], ["Si", 0.3333, 0.3333, 0.1029], ["Si", 0.5, 0.6667, 0.1029], ["Si", 0.5, 0.1667, 0.1029], ["Si", 0.6667, 0.5, 0.1029], ["Si", 0.8333, 0.8333, 0.1029], ["Si", 0.6667, 1.0, 0.1029], ["Si", 0.8333, 0.3333, 0.1029], ["Si", 0.0, 0.6667, 0.1029], ["Si", 0.0, 0.1667, 0.1029], ["C", 0.1667, 0.6667, 0.1158], ["C", 0.3333, 0.0, 0.1158], ["C", 0.1667, 0.1667, 0.1158], ["C", 0.3333, 0.5, 0.1158], ["C", 0.5, 0.8333, 0.1158], ["C", 0.5, 0.3333, 0.1158], ["C", 0.6667, 0.6667, 0.1158], ["C", 0.8333, 0.0, 0.1158], ["C", 0.6667, 0.1667, 0.1158], ["C", 0.8333, 0.5, 0.1158], ["C", 0.0, 0.8333, 0.1158], ["C", 0.0, 0.3333, 0.1158], ["Si", 0.1667, 0.6667, 0.1544], ["Si", 0.3333, 0.0, 0.1544], ["Si", 0.1667, 0.1667, 0.1544], ["Si", 0.3333, 0.5, 0.1544], ["Si", 0.5, 0.8333, 0.1544], ["Si", 0.5, 0.3333, 0.1544], ["Si", 0.6667, 0.6667, 0.1544], ["Si", 0.8333, 0.0, 0.1544], ["Si", 0.6667, 0.1667, 0.1544], ["Si", 0.8333, 0.5, 0.1544], ["Si", 0.0, 0.8333, 0.1544], ["Si", 0.0, 0.3333, 0.1544], ["C", 1.0, 0.5, 0.1672], ["C", 0.1667, 0.8333, 0.1672], ["C", 0.0, 0.0, 0.1672], ["C", 0.1667, 0.3333, 0.1672], ["C", 0.3333, 0.6667, 0.1672], ["C", 0.3333, 0.1667, 0.1672], ["C", 0.5, 0.5, 0.1672], ["C", 0.6667, 0.8333, 0.1672], ["C", 0.5, 1.0, 0.1672], ["C", 0.6667, 0.3333, 0.1672], ["C", 0.8333, 0.6667, 0.1672], ["C", 0.8333, 0.1667, 0.1672], ["Si", 1.0, 0.5, 0.2059], ["Si", 0.1667, 0.8333, 0.2059], ["Si", 0.0, 0.0, 0.2059], ["Si", 0.1667, 0.3333, 0.2059], ["Si", 0.3333, 0.6667, 0.2059], ["Si", 0.3333, 0.1667, 0.2059], ["Si", 0.5, 0.5, 0.2059], ["Si", 0.6667, 0.8333, 0.2059], ["Si", 0.5, 1.0, 0.2059], ["Si", 0.6667, 0.3333, 0.2059], ["Si", 0.8333, 0.6667, 0.2059], ["Si", 0.8333, 0.1667, 0.2059], ["C", 0.1667, 0.6667, 0.2188], ["C", 0.3333, 0.0, 0.2188], ["C", 0.1667, 0.1667, 0.2188], ["C", 0.3333, 0.5, 0.2188], ["C", 0.5, 0.8333, 0.2188], ["C", 0.5, 0.3333, 0.2188], ["C", 0.6667, 0.6667, 0.2188], ["C", 0.8333, 0.0, 0.2188], ["C", 0.6667, 0.1667, 0.2188], ["C", 0.8333, 0.5, 0.2188], ["C", 0.0, 0.8333, 0.2188], ["C", 0.0, 0.3333, 0.2188], ["H", 0.1667, 0.6667, 0.2406], ["H", 0.3333, 0.0, 0.2406], ["H", 0.1667, 0.1667, 0.2406], ["H", 0.3333, 0.5, 0.2406], ["H", 0.5, 0.8333, 0.2406], ["H", 0.5, 0.3333, 0.2406], ["H", 0.6667, 0.6667, 0.2406], ["H", 0.8333, 0.0, 0.2406], ["H", 0.6667, 0.1667, 0.2406], ["H", 0.8333, 0.5, 0.2406], ["H", 0.0, 0.8333, 0.2406], ["H", 0.0, 0.3333, 0.2406], ["Si", 0.27, 0.756, 0.6928], ["O", 0.4908, 0.9862, 0.5948], ["O", 0.0884, 0.3638, 0.8027], ["Ca", 0.3698, 0.8139, 0.7521], ["O", 0.5941, 0.9445, 0.8905], ["Si", 0.5214, 0.8463, 0.8631], ["O", 0.0498, 0.8941, 0.6421], ["O", 0.3617, 0.8191, 0.8559], ["Ca", 0.8329, 0.5008, 0.9388], ["O", 0.4161, 0.894, 0.7041], ["O", 0.0333, 0.5819, 0.9091], ["O", 0.0389, 0.6644, 0.8584], ["Ca", 0.5103, 0.8513, 0.9354], ["O", 0.8226, 0.1562, 0.9653], ["Ca", 0.6559, 0.9947, 0.6936], ["O", 0.9958, 0.5039, 0.9666], ["Ca", 0.628, 0.616, 0.6806], ["O", 0.0692, 0.2836, 0.9035], ["Si", 0.7463, 0.9188, 0.7409], ["O", 0.1813, 0.8114, 0.674], ["Si", 0.2504, 0.4883, 0.6655], ["O", 0.2902, 0.9741, 0.7462], ["O", 0.2292, 0.4767, 0.865], ["O", 0.3201, 0.6524, 0.5926], ["O", 0.1503, 0.8105, 0.5934], ["O", 0.3425, 0.677, 0.9655], ["O", 0.1104, 0.9514, 0.7874], ["Ca", 0.6718, 0.9868, 0.617], ["O", 0.2547, 0.6334, 0.7849], ["O", 0.5134, 0.5145, 0.5925], ["O", 0.3375, 0.6585, 0.9076], ["O", 0.5268, 0.5313, 0.9669], ["O", 0.1775, 0.3656, 0.5928], ["Si", 0.6772, 0.6768, 0.9553], ["Ca", 0.8514, 0.5375, 0.6222], ["Ca", 0.6524, 0.5897, 0.8827], ["O", 0.1049, 0.1547, 0.7581], ["O", 0.457, 0.1749, 0.6543], ["O", 0.6665, 0.816, 0.9669], ["Ca", 0.1623, 0.5133, 0.9394], ["O", 0.1776, 0.6595, 0.7192], ["Si", 0.1779, 0.511, 0.6038], ["O", 0.9072, 0.4309, 0.7102], ["O", 0.3209, 0.2718, 0.7259], ["O", 0.9011, 0.7269, 0.6853], ["Ca", 0.3534, 0.0969, 0.7062], ["Si", 0.008, 0.017, 0.7779], ["O", 0.6282, 0.2182, 0.6981], ["Ca", 0.6135, 0.0187, 0.7997], ["Si", 0.0514, 0.8588, 0.6751], ["Si", 0.0069, 0.0106, 0.6285], ["O", 0.3626, 0.9536, 0.7958], ["O", 0.8356, 0.0669, 0.7234], ["Ca", 0.0768, 0.1834, 0.7092], ["Ca", 0.3046, 0.9746, 0.6201], ["O", 0.809, 0.6674, 0.5913], ["O", 0.3052, 0.4207, 0.7695], ["Ca", 0.8524, 0.7045, 0.731], ["Si", 0.3254, 0.9901, 0.9544], ["O", 0.5067, 0.6818, 0.8669], ["Ca", 0.9659, 0.245, 0.6395], ["Si", 0.2832, 0.019, 0.7771], ["O", 0.1843, 0.8512, 0.9676], ["Si", 0.0731, 0.3402, 0.8733], ["Si", 0.0258, 0.5313, 0.7341], ["Ca", 0.2251, 0.7929, 0.8927], ["O", 0.8675, 0.8974, 0.7602], ["O", 0.0254, 0.5016, 0.5937], ["Si", 0.9648, 0.2183, 0.8173], ["O", 0.3166, 0.6568, 0.6757], ["O", 0.9451, 0.3838, 0.8699], ["O", 0.0011, 0.9919, 0.9663], ["O", 0.8144, 0.6675, 0.9681], ["O", 0.8595, 0.9938, 0.642], ["O", 0.6334, 0.9334, 0.8389], ["Ca", 0.2018, 0.7336, 0.822], ["O", 0.748, 0.3956, 0.6636], ["O", 0.1146, 0.0014, 0.6939], ["O", 0.1835, 0.3321, 0.9642], ["O", 0.0774, 0.4289, 0.75], ["O", 0.6781, 0.6291, 0.6362], ["O", 0.6843, 0.488, 0.7112], ["O", 0.6565, 0.7972, 0.5931], ["O", 0.1331, 0.1721, 0.6361], ["O", 0.6854, 0.1212, 0.6539], ["O", 0.3325, 0.9763, 0.9223], ["O", 0.6203, 0.9184, 0.7596], ["Si", 0.9473, 0.5352, 0.88], ["O", 0.8474, 0.1722, 0.5954], ["Ca", 0.3822, 0.3405, 0.9401], ["Si", 0.7516, 0.3984, 0.6989], ["O", 0.6538, 0.3444, 0.9646], ["O", 0.3518, 0.1972, 0.7783], ["O", 0.4729, 0.9943, 0.9671], ["O", 0.3333, 0.1601, 0.5942], ["O", 0.6882, 0.36, 0.5963], ["Si", 0.3676, 0.563, 0.8859], ["Ca", 0.9786, 0.139, 0.9411], ["Ca", 0.7524, 0.1412, 0.8638], ["O", 0.78, 0.4839, 0.8865], ["O", 0.6882, 0.677, 0.9233], ["O", 0.964, 0.6086, 0.7525], ["O", 0.9929, 0.9854, 0.5954], ["O", 0.3314, 0.1403, 0.9662], ["O", 0.0133, 0.2126, 0.8495], ["Ca", 0.3743, 0.3196, 0.6267], ["O", 0.9509, 0.0722, 0.8031], ["O", 0.418, 0.4555, 0.8986], ["Si", 0.6173, 0.2191, 0.6629], ["O", 0.1669, 0.4948, 0.6363], ["Si", 0.1827, 0.4657, 0.7771], ["Si", 0.2852, 0.2698, 0.7573], ["Si", 0.6612, 0.6542, 0.605], ["O", 0.3902, 0.4727, 0.6611], ["O", 0.8097, 0.2066, 0.8183], ["O", 0.1125, 0.3617, 0.6807], ["O", 0.6809, 0.7879, 0.7184]]}, "definitions": "The barrier for holes is the channel's valence edge less the insulator's, and that for electrons is the insulator's conduction edge less the channel's. By our own rule, the glass's valence edge passes over one filled level for every 20 anions, which in oxides usually puts it 0.2 to 0.7 eV under the highest, and with nitrogen can put it further. Its conduction edge passes over up to as many empty levels that are spread over fewer than ten atoms.", "run_times": ["r²SCAN and HSE06 on the channel's crystal (8 atoms): 8 s on 16 vCPUs (Intel Xeon).", "melt, quench and vibrations of the glass with PET-MAD, 6 runs (115 atoms): 2,171 to 2,565 s each on 4 vCPUs (AMD EPYC).", "r²SCAN relaxation of the glass in the DFT code, 6 runs (115 atoms): 167 to 772 s each on 16 vCPUs (AMD EPYC, Intel Xeon).", "levels of the glass in the DFT code, once with HSE06 and twice with dielectric-dependent PBE0, 6 runs (115 atoms): 275 to 864 s each on 16 vCPUs (AMD EPYC, Intel Xeon).", "melt and quench of the insulator on the channel with PET-MAD, 10 runs (285 atoms): 817 to 3,492 s each on 16 vCPUs (AMD EPYC, Intel Xeon).", "r²SCAN relaxation of the stack in the DFT code, 10 runs (381 atoms): 195 to 561 s each on 16 vCPUs (AMD EPYC, Intel Xeon)."]}